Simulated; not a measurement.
{"material": "AlN with B on 16.7% of the cation sites, stress-free", "wanted": "its permittivity, stiffness and piezoelectric constants", "series": ["AlN with 8 X on cation sites, in a cell of 48 formula units, stress-free: the element X changes", "AlN with n B on cation sites, in a cell of 48 formula units, stress-free: the number n changes", "Wurtzites with 8 B on cation sites, in a cell of 48 formula units, stress-free: the host changes", "AlN with 8 B on cation sites, in a cell of 48 formula units, stress-free: the dopants' arrangement changes"], "method": "Plane-wave PAW DFT in our DFT code, at 0 K, in a neutral periodic cell of 48 formula units, Al40B8N48, with a smooth cutoff centred at 570 eV (510 in HSE06). Structures were searched with the learned potential PET-MAD, and relaxed on the forces of r²SCAN+rVV10. The cations are in one fixed quasi-random arrangement. The cell's a and c are relaxed, and it keeps its hexagonal shape. Values in r²SCAN, PBEsol, LDA and HSE06 are each relaxed again in that functional, on its own lattice. Gaps are between the last filled and the first empty level on four k-points that include Γ, after a search for lower electronic states. Optical permittivities and Born charges are by perturbation theory, on k-points that our DFT code refines. The ions' harmonic response, the stiffness and the Berry phases are by finite differences on the k-point (¼, ¼, ¼), and in HSE06 on those four points.", "definitions": "Permittivities are relative and at fixed strain, stiffnesses are at fixed field, and piezoelectric constants are the proper ones. All are those of one domain, with no part from moving walls, hopping defects or a change of phase. Axis 3 is c, from a cation to the anion that it bonds along c, and the tensors are averaged about it. d33f = e33/C33 and e31f = e31 − e33·C13/C33 are a clamped film's, kt² = e33²/(e33² + ε₀·ε33·C33), and the sound speed is the longitudinal one at open circuit. The effective polar frequency is that at which one vibration with all the Born charges' strength would give the ions' part of the permittivity. The shifts are means along axis 3, for a field or a strain along it, and linearity is tested only there. Coordinations are Hoppe's effective ones.", "known_errors": ["Mean errors of r²SCAN+rVV10 against measurements at room temperature, with marks that were set beforehand: undoped wurtzites' stiffness, 5% on 15 values (mark 10%); undoped wurtzites' piezoelectric constants, 17% on 6 values (mark 20%); undoped wurtzites' static permittivity, 8% on 5 values (mark 15%); AlScN's stiffness, 5% on 14 values (mark 10%) and 8% on 6 changes with doping (mark 50%); AlScN's piezoelectric constants e, 10% on 11 values (mark 20%) and 22% on 2 changes with doping (mark 50%); AlScN's piezoelectric constants d, 13% on 7 values (mark 30%); d33 in wurtzite alloys other than AlScN, 57% on 4 values (mark 30%), which misses; their gain in d33, 37% on 6 changes with doping (mark 50%); AlN alloys' coupling, 36% on 7 values (mark 30%) and 65% on 2 changes with doping (mark 50%), which misses; AlN alloys' sound speed, 6% on 5 values (mark 7%) and 20% on 3 changes with doping (mark 50%); AlN alloys' static permittivity, 19% on 8 values (mark 20%); wurtzites' optical permittivity, 12% on 11 values (mark 10%) and 37% on 5 changes with doping (mark 50%), which misses.", "For AlN and its alloys alone, the sizes were off by these amounts: static permittivity −35 to +15% (9 values); constants e −13 to +24% (14 values); constants d −22 to +28% (9 values); coupling −4 to +94% (7 values); stiffness −16 to +14% (19 values); optical permittivity −6 to −3% (3 values).", "Most alloys' measured values are films' or resonators', and laboratories differ by up to about half, so that error may not all be the method's. Strained films, GaN's piezoelectric constants and hosts other than AlN, GaN and ZnO weren't checked against measurements.", "Against denser k-meshes, in three alloys, the semilocal permittivities, stiffnesses and e33 moved by 0.2% at most, and the shears' e by under 2%.", "In 8 polar cells VASP, along our DFT code's patterns of shifts, differed on average by 12.6% in the ions' part of ε33, 1.2% in e33 and 0.3% in C33.", "In 12 nitride alloys, the standard deviation between two or three quasi-random arrangements was 0 to 8% in e33, 1 to 12% in d33f and 0 to 5% in ε33."], "phases": {"wurtzite": {"static_permittivity_33": {"r²SCAN+rVV10": 10.05, "r²SCAN": 10.12, "PBEsol": 10.5, "LDA": 10.17, "HSE06": 9.84}, "static_permittivity_11": {"r²SCAN+rVV10": 8.67, "r²SCAN": 8.73, "PBEsol": 8.98, "LDA": 8.72, "HSE06": 8.45}, "optical_permittivity_33": {"r²SCAN+rVV10": 4.52, "r²SCAN": 4.5, "PBEsol": 4.9, "LDA": 4.8, "HSE06": 4.43}, "optical_permittivity_11": {"r²SCAN+rVV10": 4.34, "r²SCAN": 4.32, "PBEsol": 4.69, "LDA": 4.6, "HSE06": 4.26}, "e33_C_per_m2": {"r²SCAN+rVV10": 1.18, "r²SCAN": 1.11, "PBEsol": 1.37, "LDA": 1.45, "HSE06": 1.29}, "e31_C_per_m2": {"r²SCAN+rVV10": -0.46, "r²SCAN": -0.43, "PBEsol": -0.55, "LDA": -0.58, "HSE06": -0.5}, "e15_C_per_m2": {"r²SCAN+rVV10": -0.13, "r²SCAN": -0.11, "PBEsol": -0.22, "LDA": -0.24, "HSE06": -0.18}, "d33_pm_per_V": {"r²SCAN+rVV10": 3.9, "r²SCAN": 3.6, "PBEsol": 4.9, "LDA": 4.9, "HSE06": 4.2}, "d31_pm_per_V": {"r²SCAN+rVV10": -1.6, "r²SCAN": -1.5, "PBEsol": -2.0, "LDA": -2.0, "HSE06": -1.7}, "d15_pm_per_V": {"r²SCAN+rVV10": -1.0, "r²SCAN": -0.8, "PBEsol": -1.8, "LDA": -1.9, "HSE06": -1.3}, "d33f_pm_per_V": {"r²SCAN+rVV10": 2.92, "r²SCAN": 2.76, "PBEsol": 3.61, "LDA": 3.64, "HSE06": 3.17}, "e31f_C_per_m2": {"r²SCAN+rVV10": -0.81, "r²SCAN": -0.75, "PBEsol": -0.97, "LDA": -1.03, "HSE06": -0.88}, "thickness_coupling_kt2_percent": {"r²SCAN+rVV10": 3.7, "r²SCAN": 3.3, "PBEsol": 5.1, "LDA": 5.5, "HSE06": 4.5}, "C33_GPa": {"r²SCAN+rVV10": 404, "r²SCAN": 401, "PBEsol": 380, "LDA": 399, "HSE06": 407}, "C11_GPa": {"r²SCAN+rVV10": 438, "r²SCAN": 436, "PBEsol": 411, "LDA": 431, "HSE06": 440}, "C12_GPa": {"r²SCAN+rVV10": 148, "r²SCAN": 145, "PBEsol": 144, "LDA": 152, "HSE06": 149}, "C13_GPa": {"r²SCAN+rVV10": 120, "r²SCAN": 118, "PBEsol": 118, "LDA": 124, "HSE06": 122}, "C44_GPa": {"r²SCAN+rVV10": 133, "r²SCAN": 133, "PBEsol": 123, "LDA": 128, "HSE06": 134}, "sound_speed_along_c_km_per_s": {"r²SCAN+rVV10": 11.23, "r²SCAN": 11.19, "PBEsol": 11.0, "LDA": 11.17, "HSE06": 11.3}, "gap_eV": {"r²SCAN+rVV10": 4.99, "r²SCAN": 5.0, "PBEsol": 4.23, "LDA": 4.48, "HSE06": 5.75}, "lattice_constants_A": {"r²SCAN+rVV10": [3.018, 4.843], "r²SCAN": [3.022, 4.849], "PBEsol": [3.025, 4.849], "LDA": [3.002, 4.812], "HSE06": [3.017, 4.835]}, "what_explains_them_in_r²SCAN+rVV10": {"c_over_a": 1.604, "mean_u": 0.3813, "least_and_most_buckling_of_a_column_A": [0.5, 0.78], "volume_per_cation_site_A3": 19.1, "density_g_per_cm3": 3.329, "by_element": {"Al": {"coordination": 4.0, "bond_A": 1.877, "bader_charge_e": 2.5, "born_charge_11_33_e": [2.54, 2.72], "shift_against_N_pm_per_MV_per_cm": 0.22, "shift_against_N_pm_per_percent_of_strain": 0.94}, "B": {"coordination": 3.9, "bond_A": 1.649, "bader_charge_e": 2.19, "born_charge_11_33_e": [2.31, 2.32], "shift_against_N_pm_per_MV_per_cm": 0.23, "shift_against_N_pm_per_percent_of_strain": -0.43}, "N": {"coordination": 3.7, "bond_A": 1.814, "bader_charge_e": -2.45, "born_charge_11_33_e": [-2.5, -2.65]}}, "largest_shear_stress_that_the_held_shape_leaves_GPa": 0.6, "effective_polar_frequency_11_33_per_cm": [660, 616], "ions'_part_of_the_permittivity_33": {"linear": 5.54, "between fields of ±1 MV/cm": 5.54}, "with_the_ions_clamped": {"e33_C_per_m2": -0.47, "C33_GPa": 517}, "ions'_part_of_e33_C_per_m2": {"linear": 1.66, "between strains of ±0.5%": 1.65}}}}, "changes": {"from": "AlN, stress-free", "the wurtzite phase's static permittivity along c": {"r²SCAN+rVV10": 0.9, "r²SCAN": 0.95, "PBEsol": 0.71, "LDA": 0.64, "HSE06": 0.69, "methods_agree_on_the_sign": "yes"}, "the wurtzite phase's e33, in C/m²": {"r²SCAN+rVV10": -0.33, "r²SCAN": -0.35, "PBEsol": -0.22, "LDA": -0.19, "HSE06": -0.24, "methods_agree_on_the_sign": "yes"}, "the wurtzite phase's d33 with its plane clamped, in pm/V": {"r²SCAN+rVV10": -1.0, "r²SCAN": -1.05, "PBEsol": -0.87, "LDA": -0.79, "HSE06": -0.85, "methods_agree_on_the_sign": "yes"}, "the wurtzite phase's thickness coupling kt², in %": {"r²SCAN+rVV10": -3.1, "r²SCAN": -3.1, "PBEsol": -2.5, "LDA": -2.4, "HSE06": -2.6, "methods_agree_on_the_sign": "yes"}, "the wurtzite phase's C33, in GPa": {"r²SCAN+rVV10": 20, "r²SCAN": 17, "PBEsol": 26, "LDA": 28, "HSE06": 26, "methods_agree_on_the_sign": "yes"}}, "r²SCAN+rVV10_structure_of_the_wurtzite_phase": {"cell_A": [[9.055, 0.0, 0.0], [0.0, 10.456, 0.0], [0.0, 0.0, 9.685]], "fractional_positions": {"Al": "0.9982 0.9982 0.0006; 0.1685 0.2527 0.0001; 0.9991 0.1718 0.2500; 0.1710 0.4237 0.2541; 0.0046 0.9995 0.5002; 0.1726 0.2498 0.5011; 0.9998 0.1663 0.7510; 0.1745 0.4241 0.7437; 0.9949 0.4981 0.0051; 0.1752 0.7462 0.9987; 0.9966 0.6639 0.2503; 0.1754 0.9117 0.2560; 0.0038 0.5020 0.4960; 0.1799 0.7431 0.4989; 0.0024 0.6661 0.7512; 0.1745 0.9104 0.7433; 0.3389 0.0000 0.9995; 0.4995 0.2504 0.9934; 0.3361 0.1641 0.2544; 0.4987 0.4283 0.2526; 0.4936 0.2546 0.5046; 0.3344 0.1702 0.7450; 0.3376 0.5056 0.9895; 0.5014 0.7481 0.0039; 0.4990 0.9098 0.2493; 0.4916 0.7450 0.4921; 0.4977 0.9132 0.7489; 0.8304 0.2493 0.0056; 0.6633 0.1735 0.2441; 0.6575 0.0032 0.4991; 0.8314 0.2523 0.4945; 0.6628 0.1687 0.7545; 0.8267 0.4156 0.7491; 0.6665 0.5000 0.0050; 0.8234 0.7513 0.0054; 0.8259 0.9154 0.2462; 0.6584 0.5001 0.4934; 0.8299 0.7515 0.4960; 0.6551 0.6604 0.7496; 0.8258 0.9172 0.7548", "B": "0.3355 0.9983 0.5040; 0.5016 0.4230 0.7463; 0.3397 0.6552 0.2547; 0.3391 0.5019 0.4974; 0.3407 0.6640 0.7459; 0.6647 0.0000 0.0044; 0.8337 0.4226 0.2578; 0.6682 0.6597 0.2584", "N": "0.0020 0.9958 0.1948; 0.1708 0.2540 0.1946; 0.0022 0.1690 0.4416; 0.1890 0.4256 0.4503; 0.0001 0.9945 0.6941; 0.1659 0.2534 0.6919; 0.9992 0.1672 0.9454; 0.1667 0.4213 0.9398; 0.9832 0.4908 0.2020; 0.1886 0.7371 0.1976; 0.0029 0.6724 0.4418; 0.1879 0.9208 0.4518; 0.9958 0.4995 0.6883; 0.1884 0.7342 0.6937; 0.9972 0.6699 0.9479; 0.1699 0.9147 0.9382; 0.3357 0.9984 0.1888; 0.4956 0.2606 0.1875; 0.3353 0.1475 0.4501; 0.4775 0.4245 0.4441; 0.3366 0.0021 0.6730; 0.4989 0.2727 0.6985; 0.3325 0.1654 0.9368; 0.5021 0.4180 0.9197; 0.3347 0.5191 0.1865; 0.5000 0.7290 0.2036; 0.3353 0.6443 0.4254; 0.4809 0.9214 0.4452; 0.3508 0.5106 0.6836; 0.4818 0.7409 0.6893; 0.3392 0.6689 0.9150; 0.5179 0.9223 0.9474; 0.6628 0.0025 0.1739; 0.8309 0.2722 0.1995; 0.6601 0.1710 0.4375; 0.8326 0.4203 0.4241; 0.6612 0.0020 0.6892; 0.8310 0.2486 0.6885; 0.6662 0.1488 0.9504; 0.8295 0.4145 0.9400; 0.6812 0.5083 0.2052; 0.8111 0.7402 0.1999; 0.6644 0.6674 0.4237; 0.8291 0.9209 0.4389; 0.6487 0.4908 0.6893; 0.8271 0.7475 0.6908; 0.6644 0.6641 0.9397; 0.8137 0.9249 0.9514"}}, "run_times": ["one phase's search with PET-MAD, and its r²SCAN+rVV10 relaxations in our DFT code (96 atoms): 140 s on 4 vCPUs (AMD EPYC).", "one phase's search with PET-MAD, and its r²SCAN+rVV10 relaxations in our DFT code (96 atoms): 214 s on 8 vCPUs (AMD EPYC).", "r²SCAN+rVV10 relaxations and responses to fields and strains, for 1 phase, in our DFT code (96 atoms): 661 s on 8 vCPUs (AMD EPYC).", "the phases relaxed again in r²SCAN, in our DFT code, with steps from PET-MAD (96 atoms): 46 s on 4 vCPUs (AMD EPYC).", "r²SCAN relaxations and responses to fields and strains, for 1 phase, in our DFT code (96 atoms): 430 s on 8 vCPUs (AMD EPYC).", "the phases relaxed again in PBEsol, in our DFT code, with steps from PET-MAD (96 atoms): 32 s on 4 vCPUs (AMD EPYC).", "PBEsol relaxations and responses to fields and strains, for 1 phase, in our DFT code (96 atoms): 272 s on 8 vCPUs (AMD EPYC).", "the phases relaxed again in LDA, in our DFT code, with steps from PET-MAD (96 atoms): 33 s on 4 vCPUs (AMD EPYC).", "LDA relaxations and responses to fields and strains, for 1 phase, in our DFT code (96 atoms): 232 s on 8 vCPUs (AMD EPYC).", "HSE06 relaxations and responses to fields and strains, for 1 phase, in our DFT code (96 atoms): 106 s on one H200."]}